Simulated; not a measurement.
{"material": "amorphous SiO₂/largely crystalline HfO₂ with an oxide layer of 75% Ba and 25% Cs", "family": "dipole layers between amorphous silica and largely crystalline hafnia", "design": {"dopant": "Ba", "codopant": "Cs", "share": 25}, "added_cations_1e14_per_cm2": {"Ba": 5.44, "Cs": 1.81}, "method": "Learned potentials made this structure. NEP89 quenched the two films, and PET-MAD relaxed them, and then, with every mass set to 25 u, melted the middle of the stack at 5000 K, held it at 3200 K for 4.5 ps, cooled it to 1400 K in 9 ps and then to 100 K, and relaxed it. r²SCAN at 500 eV (PAW, Γ point, dipole correction) then relaxed it for up to 12 steps, towards 0.12 eV/Å. Atoms tagged 0 stayed where the potentials put them, and those tagged 2 moved as one body. The undoped stacks' and crystalline oxides' values were calculated beforehand in the DFT code, with the same PAW files. A threshold shift is the vacuum step of a blank, which is the same stack with a layer of HfO₂, less this stack's.", "check_against_measurements": "This method missed its check: for six elements, differences between mean shifts were 0.32 V off, where 0.25 was allowed and predicting no change gives 0.44. That supports a large change's direction, and not its size. The other quantities are unchecked. No measured shift was compared for Ba. No measured shift was compared for Cs.", "limits": "There is no silicon channel, gate metal or fixed charge, and the layer was put at the interface by hand. The potentials have no explicit long-range electrostatics. PET-MAD's energies favour large dipoles more than r²SCAN's do, so it probably exaggerates differences between layers. The slab's free faces can set its gap. The melt's height is fixed by an assumed volume for each oxide, which the added thickness mostly repeats.", "note": "This is one small glass. Its step scatters from glass to glass by 0.6 to 1.2 V, depending on the layer, so only the mean of many is a prediction. A state's shares are as the DFT code divides it among the atoms, and another division would give other shares.", "zero_of_the_shifts": "The blank only adds HfO₂ to HfO₂, which should shift nothing, yet its vacuum step lies 0.26 ± 0.05 V from that of the stack with no layer, for an unknown cause. So the zero of these shifts is unsure by about that much, and those from the blank were mostly more negative than the measured ones.", "threshold_shift_of_all_cells_V": {"mean": -1.542, "standard_error": 0.089, "cells": 127, "mean_from_the_stack_with_no_layer": -1.273}, "r2SCAN": {"vacuum_step_hafnia_less_silica_eV": 0.773, "slab_gap_eV": 2.817, "highest_filled_state_shares": {"O": 0.94, "Si": 0.0, "Hf": 0.03, "Ba": 0.03, "Cs": 0.0}, "lowest_empty_state_shares": {"O": 0.61, "Si": 0.36, "Hf": 0.0, "Ba": 0.03, "Cs": 0.0}, "threshold_shift_V": -2.433, "largest_force_left_eV_per_angstrom": 0.117, "dopants": {"Ba": {"effective_coordination_number": 5.68, "oxygen_bond_angstrom": 2.724, "share_of_its_oxygens_on_Si": 0.48, "share_of_its_oxygens_on_Hf": 0.68}, "Cs": {"effective_coordination_number": 7.09, "oxygen_bond_angstrom": 3.102, "share_of_its_oxygens_on_Si": 0.8, "share_of_its_oxygens_on_Hf": 0.4}}, "Si_O_Si_bridges": 40, "oxygens_on_one_Si": 15, "O_O_bonds": 0}, "structure_from_the_learned_potentials": {"cell_angstrom": [10.5, 10.5, 30.0], "elements": "O O O O O O Si O O O O Si O Si O O O O O O Si Si O O O Si O O Si Si O O Si O O O Si Si O O O Si O Si O Si O O O O O Si Si Si O O Si Si O Si O Si O Si O O O Si O O O Si O Hf Hf O O Hf O Hf Hf O O Hf O O Hf O O O O O Hf Hf Hf O O O O O O Hf O Hf O O O Hf O Hf O Hf Hf Hf O O Hf O O O O O O Hf O O O O O O O O Hf O O O Hf Hf O O Hf Hf O O O O Ba Ba O Cs Ba O O O Ba Cs Ba Ba O", "tags": "011100101001001010101011100101000010110010110100011001110010010011011101122211221122222221111111222122221222111221111121211112221121122121222111111111111111111", "positions_angstrom": [[5.513, 0.102, 5.594], [9.534, 0.949, 9.952], [10.48, 6.37, 12.216], [6.05, 6.958, 10.484], [1.048, 9.253, 6.358], [4.401, 6.578, 8.483], [4.293, 3.577, 9.637], [0.268, 1.223, 5.553], [4.805, 3.532, 11.076], [9.171, 1.807, 7.54], [7.974, 6.078, 5.425], [6.904, 1.854, 14.01], [6.774, 4.021, 6.404], [9.333, 6.546, 8.167], [6.648, 1.035, 12.549], [2.059, 8.61, 8.672], [6.111, 9.005, 12.189], [5.366, 3.629, 8.485], [9.379, 6.588, 9.775], [2.837, 3.448, 9.045], [5.102, 7.694, 9.42], [8.251, 4.642, 6.204], [2.399, 5.717, 13.179], [0.879, 9.743, 15.187], [5.754, 6.592, 13.215], [6.03, 10.327, 8.609], [4.247, 4.987, 6.441], [6.239, 0.239, 10.156], [10.263, 1.562, 8.692], [2.436, 8.504, 10.238], [8.074, 7.434, 7.612], [4.642, 2.486, 6.186], [9.298, 1.867, 5.919], [9.106, 3.44, 5.482], [1.147, 1.836, 15.66], [2.879, 0.58, 6.094], [5.73, 10.497, 11.726], [1.518, 5.931, 11.897], [4.71, 0.629, 8.068], [7.489, 8.835, 5.498], [2.017, 0.775, 13.358], [4.408, 0.924, 6.478], [2.002, 7.085, 10.837], [2.557, 0.6, 11.861], [7.22, 0.104, 7.555], [3.567, 3.215, 18.493], [5.75, 8.758, 8.371], [9.016, 5.047, 7.593], [2.831, 7.26, 6.537], [2.086, 1.913, 11.007], [1.937, 9.758, 11.15], [1.318, 0.357, 6.474], [1.547, 7.996, 7.264], [1.597, 3.207, 10.149], [1.895, 3.059, 18.544], [1.484, 4.506, 11.061], [7.268, 7.373, 6.179], [4.265, 6.544, 6.861], [4.181, 0.448, 11.86], [5.257, 3.793, 6.872], [1.049, 0.831, 8.011], [6.446, 7.385, 12.037], [5.643, 7.14, 6.218], [7.098, 10.354, 5.943], [6.877, 3.39, 13.631], [4.056, 8.562, 10.294], [0.276, 7.023, 7.547], [1.858, 0.519, 15.03], [8.077, 7.25, 12.02], [0.321, 3.038, 9.214], [8.124, 0.929, 5.281], [9.106, 6.149, 11.347], [2.694, 7.17, 20.087], [0.446, 1.921, 24.288], [0.447, 7.176, 24.286], [5.699, 3.074, 24.71], [3.939, 4.763, 18.783], [4.792, 0.621, 17.028], [9.2, 8.326, 24.711], [9.197, 9.761, 23.182], [0.392, 6.765, 20.646], [1.097, 0.022, 18.419], [2.191, 8.324, 24.712], [7.446, 7.178, 24.291], [7.446, 0.672, 22.702], [3.946, 0.672, 22.7], [2.196, 4.51, 23.189], [5.697, 8.326, 24.719], [9.197, 5.884, 24.66], [3.898, 10.171, 18.679], [6.666, 0.97, 17.891], [0.481, 8.588, 19.871], [2.323, 8.798, 18.951], [7.649, 0.246, 16.218], [10.351, 9.1, 16.899], [8.931, 7.035, 20.674], [7.45, 3.398, 22.895], [3.946, 5.923, 22.704], [0.45, 5.915, 22.707], [10.066, 1.969, 19.576], [0.448, 3.389, 22.897], [3.946, 7.174, 24.291], [5.694, 0.634, 24.656], [2.195, 9.759, 23.181], [5.842, 6.886, 20.124], [0.446, 8.639, 22.888], [2.199, 5.882, 24.661], [5.698, 4.515, 23.185], [4.073, 2.554, 17.107], [3.841, 0.7, 20.61], [7.766, 5.118, 18.655], [5.696, 9.762, 23.187], [9.2, 4.512, 23.188], [7.441, 5.678, 20.534], [9.255, 4.28, 21.096], [0.352, 5.386, 19.221], [0.442, 0.266, 20.476], [2.196, 4.721, 21.112], [2.194, 3.071, 24.718], [9.903, 3.551, 17.132], [3.947, 3.397, 22.9], [8.965, 5.643, 15.749], [2.324, 9.856, 20.991], [4.124, 5.779, 20.465], [5.795, 4.501, 21.1], [9.195, 0.631, 24.655], [3.947, 8.646, 22.902], [0.446, 0.665, 22.703], [9.156, 10.177, 21.074], [5.937, 1.307, 15.18], [7.445, 5.924, 22.707], [8.7, 9.138, 15.576], [9.408, 5.504, 17.676], [9.197, 3.074, 24.714], [5.695, 5.884, 24.659], [4.352, 2.344, 19.652], [7.447, 1.928, 24.284], [0.733, 3.505, 20.378], [7.446, 8.646, 22.9], [2.195, 0.629, 24.653], [3.945, 1.924, 24.285], [0.366, 1.921, 17.569], [5.564, 10.28, 21.031], [6.024, 9.469, 16.43], [9.293, 7.58, 17.689], [9.392, 0.439, 17.282], [7.723, 2.728, 10.482], [7.123, 7.241, 15.622], [1.837, 1.856, 20.857], [3.297, 7.913, 14.914], [7.396, 2.08, 20.308], [8.659, 4.654, 11.514], [1.624, 8.089, 17.285], [3.307, 0.21, 15.652], [4.505, 4.281, 13.594], [9.623, 9.794, 12.688], [7.329, 9.006, 19.612], [9.665, 3.797, 14.413], [8.359, 1.386, 14.577]]}, "structure_after_r2SCAN": {"cell_angstrom": [10.5, 10.5, 30.0], "elements": "O O O O O O Si O O O O Si O Si O O O O O O Si Si O O O Si O O Si Si O O Si O O O Si Si O O O Si O Si O Si O O O O O Si Si Si O O Si Si O Si O Si O Si O O O Si O O O Si O Hf Hf O O Hf O Hf Hf O O Hf O O Hf O O O O O Hf Hf Hf O O O O O O Hf O Hf O O O Hf O Hf O Hf Hf Hf O O Hf O O O O O O Hf O O O O O O O O Hf O O O Hf Hf O O Hf Hf O O O O Ba Ba O Cs Ba O O O Ba Cs Ba Ba O", "tags": "011100101001001010101011100101000010110010110100011001110010010011011101122211221122222221111111222122221222111221111121211112221121122121222111111111111111111", "positions_angstrom": [[5.513, 0.102, 5.594], [9.535, 0.971, 9.956], [10.57, 6.504, 12.163], [6.054, 6.939, 10.491], [1.048, 9.253, 6.358], [4.401, 6.578, 8.483], [4.283, 3.638, 9.652], [0.268, 1.223, 5.553], [4.767, 3.639, 11.096], [9.171, 1.807, 7.54], [7.974, 6.078, 5.425], [6.983, 2.09, 13.726], [6.774, 4.021, 6.404], [9.333, 6.546, 8.167], [6.719, 1.036, 12.45], [2.059, 8.61, 8.672], [6.129, 9.018, 12.131], [5.366, 3.629, 8.485], [9.399, 6.668, 9.754], [2.837, 3.448, 9.045], [5.122, 7.686, 9.424], [8.251, 4.642, 6.204], [2.413, 5.669, 13.172], [0.913, 10.025, 15.005], [5.795, 6.665, 13.263], [6.03, 10.327, 8.609], [4.247, 4.987, 6.441], [6.308, 0.255, 10.117], [10.263, 1.562, 8.692], [2.48, 8.496, 10.226], [8.074, 7.434, 7.612], [4.642, 2.486, 6.186], [9.298, 1.867, 5.919], [9.106, 3.44, 5.482], [1.183, 2.136, 15.342], [2.879, 0.58, 6.094], [5.775, 10.511, 11.662], [1.579, 5.932, 11.873], [4.71, 0.629, 8.068], [7.489, 8.835, 5.498], [2.112, 0.911, 13.207], [4.408, 0.924, 6.478], [2.134, 7.047, 10.805], [2.608, 0.637, 11.734], [7.22, 0.104, 7.555], [3.603, 3.692, 17.893], [5.75, 8.758, 8.371], [9.016, 5.047, 7.593], [2.831, 7.26, 6.537], [2.062, 1.888, 10.862], [1.971, 9.752, 11.12], [1.318, 0.357, 6.474], [1.547, 7.996, 7.264], [1.573, 3.231, 10.104], [1.953, 3.513, 18.053], [1.438, 4.516, 11.03], [7.268, 7.373, 6.179], [4.265, 6.544, 6.861], [4.229, 0.481, 11.719], [5.257, 3.793, 6.872], [1.049, 0.831, 8.011], [6.471, 7.391, 12.042], [5.643, 7.14, 6.218], [7.098, 10.354, 5.943], [6.927, 3.538, 13.108], [4.092, 8.595, 10.266], [0.276, 7.023, 7.547], [1.92, 0.773, 14.855], [8.104, 7.26, 11.989], [0.308, 3.06, 9.151], [8.124, 0.929, 5.281], [9.189, 6.221, 11.329], [2.776, 7.583, 19.721], [0.561, 2.382, 23.848], [0.561, 7.637, 23.847], [5.814, 3.535, 24.27], [4.02, 5.199, 18.302], [4.885, 1.141, 16.816], [9.315, 8.786, 24.271], [9.312, 10.222, 22.743], [0.422, 7.216, 20.212], [1.281, 0.461, 18.036], [2.306, 8.784, 24.273], [7.561, 7.638, 23.852], [7.56, 1.133, 22.262], [4.06, 1.132, 22.26], [2.311, 4.971, 22.75], [5.812, 8.786, 24.279], [9.312, 6.344, 24.22], [4.049, 10.501, 18.348], [6.765, 1.491, 17.589], [0.545, 9.033, 19.393], [2.46, 9.198, 18.581], [7.73, 0.625, 15.987], [10.41, 9.407, 16.716], [8.986, 7.488, 20.262], [7.564, 3.859, 22.455], [4.061, 6.384, 22.265], [0.564, 6.375, 22.267], [10.202, 2.395, 19.239], [0.563, 3.85, 22.458], [4.06, 7.635, 23.851], [5.808, 1.095, 24.217], [2.31, 10.22, 22.742], [5.911, 7.303, 19.682], [0.561, 9.099, 22.448], [2.314, 6.342, 24.221], [5.813, 4.975, 22.746], [4.099, 3.172, 16.43], [3.92, 1.154, 20.165], [7.797, 5.515, 18.219], [5.811, 10.223, 22.748], [9.315, 4.973, 22.749], [7.509, 6.117, 20.1], [9.37, 4.75, 20.651], [0.469, 5.797, 18.812], [0.56, 0.688, 20.081], [2.363, 5.111, 20.67], [2.309, 3.532, 24.278], [9.886, 3.845, 16.778], [4.061, 3.858, 22.461], [9.064, 6.003, 15.383], [2.441, 10.276, 20.568], [4.2, 6.184, 20.041], [5.877, 4.915, 20.648], [9.31, 1.092, 24.215], [4.062, 9.106, 22.462], [0.56, 1.125, 22.264], [9.271, 10.606, 20.646], [5.983, 1.761, 14.936], [7.56, 6.385, 22.267], [8.725, 9.474, 15.407], [9.491, 5.802, 17.296], [9.312, 3.534, 24.275], [5.809, 6.344, 24.22], [4.419, 2.607, 18.845], [7.562, 2.389, 23.844], [0.86, 3.957, 19.969], [7.56, 9.106, 22.461], [2.31, 1.09, 24.214], [4.06, 2.385, 23.846], [0.42, 2.261, 17.237], [5.681, 10.794, 20.605], [6.067, 9.953, 16.226], [9.34, 7.866, 17.407], [9.438, 0.745, 17.119], [7.675, 2.861, 10.509], [7.138, 7.568, 15.604], [2.021, 2.295, 20.4], [3.319, 8.159, 14.634], [7.541, 2.532, 19.935], [8.873, 4.693, 11.456], [1.712, 8.41, 16.977], [3.363, 0.543, 15.512], [4.538, 4.28, 13.906], [9.655, 9.867, 12.579], [7.381, 9.474, 19.266], [9.808, 4.082, 14.109], [8.443, 1.694, 14.32]]}, "run_times": ["melt and quench of 2 cells with the learned potential PET-MAD, 64 runs (159 atoms): 1,975 to 6,452 s each on 4 vCPUs (AMD EPYC, Intel Xeon).", "r²SCAN relaxation, 127 runs (159 atoms): 155 to 1,009 s each on 16 vCPUs (AMD EPYC, Intel Xeon).", "HSE06 single point, 4 runs (159 atoms): 439 to 896 s each on 16 vCPUs (AMD EPYC, Intel Xeon).", "r²SCAN relaxation (159 atoms): 468 s on 16 vCPUs (AMD EPYC)."]}